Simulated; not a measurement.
{"formula": "Ca3PN", "space_group": "Pm-3m", "property": "point defect", "of": {"defect": "N vacancy"}, "method": {"name": "r²SCAN supercell at one k-point, searched from several starting structures in PBEsol, corrected for its size, and set against HSE06's band edges", "program": "VASP 6.6.1, with our DFT code for the band edges and the permittivity, and pydefect 0.10.1 for the correction", "known_error": "Seven anion vacancies' levels were 0.6 eV from measured ones on average; formation energies were 0.5 eV off for Schottky and Frenkel pairs, nearly all in halides, and a like calculation of neutral oxygen vacancies was 0.8 eV off."}, "notes": ["Charges from +3 to +1 were calculated, in a supercell of 50 atoms whose images lie 10.5 Å apart. There, at one mean-value k-point, away from Γ, VASP relaxed five defect structures with PBEsol, and then, with r²SCAN, the best at each charge that the defect held. A relaxation stops, often at its first step in the second functional, once it is predicted to gain under 4 meV more in the first or 8 meV in the second, and that gain is counted. One that runs out of steps may have up to 50 meV left. The size correction (after Kumagai and Oba) uses a static permittivity of 42.", "The remaining notes are on the crystal's structure and ground state.", "A real form can lie above another if it is made at high pressure or temperature. DFT can also misrank two forms, as r²SCAN puts rutile above anatase, and hcp Co above bcc.", "The gap in r²SCAN is typically 20 to 30% too narrow, by our tests."], "caution": "Some of these results are doubtful; see the notes after them.", "structure": {"cell": {"a": 4.699}, "sites": [["Ca", "3c", 0, 0.5, 0.5], ["P", "1a", 0, 0, 0], ["N", "1b", 0.5, 0.5, 0.5]], "relaxed_in": "r²SCAN", "starting_structure": "a calculated one from the Materials Project"}, "values": {"host_band_gap_eV": 1.63, "stable_charges": [2, 1, 0], "further_charges_may_be_stable": true, "transition_levels": [{"charges": "+2/+1", "above_valence_band_eV": 0.91, "below_conduction_band_eV": 0.72}, {"charges": "+1/0", "above_valence_band_eV": 1.62, "below_conduction_band_eV": 0.0, "kind": "shallow donor"}], "formation_energy_with_fermi_level_at_valence_band_top_eV": {"+3": -0.91, "+2": -1.17, "+1": -0.26, "0": 1.37}, "formation_energy_with_fermi_level_in_mid_gap_eV": 0.46, "growth_for_these_energies": {"favours_the_defect": "most", "chemical_potentials_from_elements_at_0_K_eV": {"N": -2.72}, "in_equilibrium_with": ["elemental Ca", "solid Ca₅P₃ (structure by analogy)"]}, "opposite_growth": {"chemical_potentials_from_elements_at_0_K_eV": {"N": -1.3}, "in_equilibrium_with": ["solid Ca₃N₂ from the Materials Project", "solid Ca₂PN₃ from the Materials Project"], "adds_to_formation_energy_eV": 1.42}, "unpaired_electrons": {"+2": 1, "+1": 0}, "capture_of_a_carrier": {"charge_before": 1, "captures": "hole", "zero_phonon_line_eV": 0.91, "relaxation_energy_eV": 0.38, "mean_phonon_energy_meV": 44, "huang_rhys_factor": 8.7, "classical_barrier_to_nonradiative_capture_eV": 0.19, "emission_peak_if_radiative_eV": 0.53, "emission_width_at_300_K_eV": 0.37}}, "ground_state": {"method": "r²SCAN", "program": "our DFT code", "energy_above_hull_meV_per_atom": 28, "magnetic_order": "none"}, "notes_on_the_results": {"notes": ["The perfect crystal gains by a distortion that a defect or a carrier set off in another calculation, so it is probably unstable at 0 K, and these numbers are for the undistorted form.", "Aligned by the mean electrostatic potential, HSE06's valence-band top lies 0.36 eV below r²SCAN's, and its conduction-band bottom 0.14 eV above r²SCAN's, whose gap is 1.13 eV with the supercell's settings. Unless it is said below, a deep level stays put while those edges move, so its depth changes by that edge's shift.", "The level (+1/0) is shallow: no supercell had that charge, and a hydrogen-like model with a calculated band mass of 0.43 free-electron masses binds it by under 0.01 eV.", "At a charge of +2, with one unpaired electron and 63% of the atoms' spin on six Ca, its 6 nearest Ca (at first 2.35 Å away) move about 0.1 Å outwards. At a charge of +1, its 6 nearest Ca (at first 2.35 Å away) move about 0.05 Å outwards.", "At a charge of +1 the defect can capture a hole from the valence-band top, which frees 0.91 eV. The atoms then move, by 1.9 amu^½ Å in mass-weighted distance, and give 0.38 eV to phonons, so the emission peaks at 0.53 eV. Of that relaxation, 0.19 eV is the correction for the cell's size, mostly for the ions' polarisation beyond it. The motion and its forces are only those within the cell. By the forces that set off that motion, the phonons' mean energy is 44 meV, and so the Huang–Rhys factor is 8.7. That makes the band 0.30 eV wide at half its height in the cold, and 0.37 eV at 300 K. The two states' parabolas cross 0.19 eV up, which is the classical barrier to capture without light. Any error in HSE06's gap passes into these energies. Stiff modes rule the phonons' mean energy, so the Huang–Rhys factor is a lower bound. In our tests in GaN, this method's emission peaks were 0.15 to 0.9 eV too low.", "No run was made at a charge of 0, so a deeper state there isn't ruled out. No run was made at a negative charge, since the search stops where PBEsol shows no level of the defect's own for more electrons, so such a state isn't ruled out. No search was made for a distortion that traps its electron on the host's atoms, and one so light is taken to stay free.", "N₂ is taken as no richer than at 1000 K and 1 bar, and all else is at 0 K. With the Fermi level less than 0.58 eV above the valence-band top its energy is below zero, so it would form until it had pushed the Fermi level back.", "The remaining notes are on the crystal's structure and ground state.", "The crystal lies 28 meV per atom above another structure of this formula, one built by analogy with a form of Ca₃AsN, in space group Pnma."]}, "run_times": {"this_property": ["Our DFT code, r²SCAN single point, 2 runs (5 atoms): 3 s (5×5×5 k-mesh) and 6 s (500 k-points) on 4 vCPUs.", "Our DFT code, HSE06 single point (5 atoms, 128 k-points): 9 s on 16 vCPUs (AMD EPYC).", "Our DFT code, r²SCAN single point with band energies (5 atoms, 256 k-points, bands at 4 k-points): 6 s on 4 vCPUs (AMD EPYC).", "Our DFT code, r²SCAN DFPT Γ-point phonons, permittivity and Born charges with their ground state (5 atoms, 256 k-points, further k-points of its own for the field's response): 25 s on 4 vCPUs (Intel Xeon).", "pydefect, finite-size charge corrections, 10 runs: 2 to 3 s each on 4 vCPUs (AMD EPYC), summing to 28 s.", "Its runs, timed or not, include those on the perfect crystal, and any on an element, but not those behind its hull of competing phases."]}}